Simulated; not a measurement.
{"material": "amorphous Ti₀.₇Y₀.₃O₁.₈₅ on AlGaAs₂", "family": "amorphous insulators on silicon, germanium and other cubic channels", "design": {"channel": "AlGaAs2", "host": "Ti", "guest": "Y", "share": 0.3, "nitrogen": 0}, "what": "one periodic stack of amorphous Ti₀.₇Y₀.₃O₁.₈₅ and AlGaAs₂(001), with two interfaces", "formula": "Al24Ga24Ti32Y14As40O97", "method": "A stack is periodic, with two abrupt interfaces on AlGaAs₂(001), and has no native oxide, interlayer, hydrogen or fixed charge. Both of the channel's faces end in Al and Ga. The insulator has just enough extra anions to take the electrons of the faces' cut bonds. The channel is an unstrained, ordered cell of eight atoms, and not a random alloy. The insulator was melted and quenched between the faces by the learned potential PET-MAD, with every mass set to 25 u, under restraints that keep the channel whole, its back bonds free of anions, the anions apart and the film unpolarised. Then r²SCAN relaxed it for up to about eight steps at one k-point, with the channel's inner planes held, and lined up the two sides by the potentials at their atoms. The insulator's edges are medians over 6 cells of the glass alone, which PET-MAD quenched and r²SCAN relaxed. They are from PBE0 with 1/ε∞ of exact exchange, in one snapshot of PET-MAD's zero-point and 300 K vibrations. The channel's edges are HSE06's at r²SCAN's lattice, with the valence edge raised as spin–orbit coupling raises r²SCAN's. The code is our DFT code, but for the channel's lattice and spin–orbit shift and the glass's ε∞, which are VASP's.", "check_against_measurements": {"summary": "This method failed its check, against internal photoemission from one group on 12 channels and photoemission from seven groups on silicon. Between channels, a change in the insulator's conduction edge over the channel's valence edge was 0.68 eV off (root mean square), where 0.5 was allowed and predicting no change gives 0.70. A change of insulator was 0.69 eV off for electrons, against 0.64, and 0.87 for holes, against 0.92. Without silica, both were about twice as far off as predicting no change. Against internal photoemission, the conduction edges of insulators other than silica lay 0.5 eV too low on silicon, on average, and 0.5 eV too high on germanium. Barriers for holes were 0.7 eV too high on average, and Al₂O₃'s and HfO₂'s on silicon 0.9 to 2.3 eV too high. Nine of the alloy channels weren't compared, SiGe among them. The channel's gap, which the barrier for electrons subtracts, is unchecked, as are the density, the permittivity and the bonds.", "properties": {}}, "caveats": ["The potential feels no long-range field, and it sets where the ions near the interface end up, and so the interface's dipole. Melting eight pairs again in r²SCAN moved their mean barriers by up to 0.7 eV, and the standard errors leave that out.", "A stack has a gap if r²SCAN gives it over 0.3 eV at its one k-point. The others are averaged in, and the mean is unsound if they are the majority.", "By our own rule, a cell is partly crystallised if its cations' strongest Bragg peak is over half a perfect crystal's. Glassy ones have 0.15 to 0.4 of it, and some lie between.", "The hybrid's gaps of these glasses can miss those of real films by about 2 eV either way. Silica's is 9.9 eV against a measured 8.9 (Afanas'ev and Stesmans, 2000)."], "this_stack": {"electron_barrier_ev": 0.32, "hole_barrier_ev": 2.852, "r2scan_gap_at_one_k_point_ev": 1.364}, "mean_of_all_stacks": {"electron_barrier_ev": 0.202, "hole_barrier_ev": 2.969, "percent_with_a_gap": 100.0}, "partly_crystallised": false, "strongest_bragg_peak_of_the_cations": 0.307, "mean_atom_of_the_channel_faces": {"bonds_to_insulator_anions": 2.062, "bonds_to_insulator_cations": 0.062, "bonds_along_the_face": 0.0, "share_with_under_four_bonds": 0.0}, "largest_force_left_ev_angstrom": 0.442, "quench_ps": 14.4, "structure_from_learned_potential": {"lattice_angstrom": [[11.347, 0.0, 0.0], [0.0, 11.347, 0.0], [0.0, 0.0, 30.66]], "sites_fractional": [["Al", 0.0218, 0.0315, 0.4641], ["Ga", 0.2307, 0.2486, 0.4582], ["Al", 0.9827, 0.5039, 0.4637], ["Ga", 0.286, 0.7897, 0.4665], ["Al", 0.4886, 0.9999, 0.4631], ["Ga", 0.7053, 0.2119, 0.4636], ["Al", 0.5213, 0.5303, 0.4689], ["Ga", 0.7211, 0.7353, 0.4631], ["As", 0.114, 0.3849, 0.4159], ["As", 0.3707, 0.13, 0.4162], ["As", 0.1269, 0.8796, 0.4211], ["As", 0.3768, 0.6305, 0.4211], ["As", 0.6166, 0.377, 0.4212], ["As", 0.8657, 0.1219, 0.419], ["As", 0.6148, 0.8749, 0.4164], ["As", 0.8689, 0.6339, 0.4169], ["Al", 0.9943, 0.2492, 0.3714], ["Ga", 0.2486, 0.0011, 0.3708], ["Al", 0.0011, 0.7535, 0.372], ["Ga", 0.2494, 0.5033, 0.3719], ["Al", 0.4986, 0.2534, 0.3712], ["Ga", 0.7473, 0.9955, 0.3711], ["Al", 0.4977, 0.7482, 0.3701], ["Ga", 0.7492, 0.4981, 0.3722], ["As", 0.1246, 0.125, 0.3238], ["As", 0.3754, 0.375, 0.3238], ["As", 0.1246, 0.625, 0.3238], ["As", 0.3754, 0.875, 0.3238], ["As", 0.6246, 0.125, 0.3238], ["As", 0.8754, 0.375, 0.3238], ["As", 0.6246, 0.625, 0.3238], ["As", 0.8754, 0.875, 0.3238], ["Al", 0.0, 0.0, 0.2776], ["Ga", 0.25, 0.25, 0.2776], ["Al", 0.0, 0.5, 0.2776], ["Ga", 0.25, 0.75, 0.2776], ["Al", 0.5, 0.0, 0.2776], ["Ga", 0.75, 0.25, 0.2776], ["Al", 0.5, 0.5, 0.2776], ["Ga", 0.75, 0.75, 0.2776], ["As", 0.1246, 0.375, 0.2313], ["As", 0.3754, 0.125, 0.2313], ["As", 0.1246, 0.875, 0.2313], ["As", 0.3754, 0.625, 0.2313], ["As", 0.6246, 0.375, 0.2313], ["As", 0.8754, 0.125, 0.2313], ["As", 0.6246, 0.875, 0.2313], ["As", 0.8754, 0.625, 0.2313], ["Al", 0.0, 0.25, 0.185], ["Ga", 0.25, 0.0, 0.185], ["Al", 0.0, 0.75, 0.185], ["Ga", 0.25, 0.5, 0.185], ["Al", 0.5, 0.25, 0.185], ["Ga", 0.75, 0.0, 0.185], ["Al", 0.5, 0.75, 0.185], ["Ga", 0.75, 0.5, 0.185], ["As", 0.1246, 0.125, 0.1388], ["As", 0.3754, 0.375, 0.1388], ["As", 0.1246, 0.625, 0.1388], ["As", 0.3754, 0.875, 0.1388], ["As", 0.6246, 0.125, 0.1388], ["As", 0.8754, 0.375, 0.1388], ["As", 0.6246, 0.625, 0.1388], ["As", 0.8754, 0.875, 0.1388], ["Al", 0.0019, 0.9981, 0.0906], ["Ga", 0.2444, 0.256, 0.0932], ["Al", 0.0047, 0.4972, 0.091], ["Ga", 0.2485, 0.7503, 0.0929], ["Al", 0.5026, 0.9973, 0.0957], ["Ga", 0.7496, 0.2532, 0.0928], ["Al", 0.5011, 0.5021, 0.0914], ["Ga", 0.7556, 0.7455, 0.09], ["As", 0.1213, 0.3675, 0.045], ["As", 0.377, 0.1232, 0.0529], ["As", 0.1276, 0.8672, 0.0422], ["As", 0.3742, 0.6296, 0.0466], ["As", 0.6274, 0.3789, 0.0449], ["As", 0.8819, 0.1348, 0.0477], ["As", 0.6253, 0.8789, 0.0488], ["As", 0.8856, 0.6212, 0.0408], ["Al", 0.9891, 0.2384, 0.9862], ["Ga", 0.2825, 0.9819, 0.0052], ["Al", 0.0384, 0.7134, 0.991], ["Ga", 0.2384, 0.5117, 0.0025], ["Al", 0.5104, 0.2284, 0.0063], ["Ga", 0.7254, 0.037, 0.0089], ["Al", 0.4896, 0.768, 0.0026], ["Ga", 0.7926, 0.4569, 0.9989], ["O", 0.5492, 0.0458, 0.9101], ["Ti", 0.1283, 0.6445, 0.5469], ["Ti", 0.7365, 0.924, 0.7864], ["Y", 0.5847, 0.6009, 0.5676], ["O", 0.3648, 0.682, 0.8346], ["O", 0.7765, 0.4293, 0.8496], ["O", 0.8879, 0.9316, 0.8856], ["Ti", 0.33, 0.1606, 0.5949], ["Ti", 0.3512, 0.4033, 0.5511], ["O", 0.1202, 0.594, 0.972], ["O", 0.685, 0.7937, 0.8246], ["O", 0.4468, 0.7482, 0.5895], ["O", 0.3678, 0.4841, 0.6861], ["O", 0.2727, 0.3086, 0.5135], ["Ti", 0.3907, 0.3654, 0.9137], ["Y", 0.7795, 0.8329, 0.6701], ["Ti", 0.7409, 0.6624, 0.7798], ["O", 0.7472, 0.2468, 0.9086], ["O", 0.629, 0.1513, 0.9832], ["Ti", 0.5901, 0.1593, 0.7544], ["O", 0.5893, 0.6089, 0.7921], ["O", 0.7065, 0.1803, 0.6188], ["Ti", 0.5, 0.0752, 0.8456], ["O", 0.5051, 0.6957, 0.6862], ["O", 0.3448, 0.7989, 0.7402], ["O", 0.0079, 0.0972, 0.9559], ["O", 0.8538, 0.0259, 0.6817], ["O", 0.7379, 0.7942, 0.742], ["Ti", 0.0243, 0.7928, 0.614], ["Ti", 0.3839, 0.9482, 0.7693], ["O", 0.3524, 0.0216, 0.8689], ["Y", 0.2204, 0.8743, 0.688], ["O", 0.0032, 0.7637, 0.555], ["Ti", 0.2712, 0.5459, 0.6312], ["O", 0.8931, 0.3519, 0.97], ["Y", 0.0279, 0.3111, 0.6389], ["Ti", 0.2932, 0.544, 0.8234], ["O", 0.742, 0.0741, 0.7555], ["O", 0.5576, 0.1893, 0.6979], ["O", 0.5109, 0.8219, 0.8926], ["O", 0.8858, 0.9067, 0.7963], ["O", 0.8216, 0.2629, 0.7055], ["O", 0.3836, 0.1558, 0.6507], ["O", 0.4494, 0.0429, 0.5762], ["Ti", 0.933, 0.9574, 0.9394], ["O", 0.9115, 0.4606, 0.6663], ["O", 0.9901, 0.3134, 0.8713], ["Ti", 0.0528, 0.8998, 0.7848], ["O", 0.0749, 0.5705, 0.5016], ["O", 0.1625, 0.4509, 0.6636], ["O", 0.4462, 0.2812, 0.5792], ["Y", 0.6081, 0.1394, 0.5579], ["O", 0.7627, 0.0172, 0.5627], ["Ti", 0.2362, 0.434, 0.7232], ["Ti", 0.1638, 0.1592, 0.7423], ["O", 0.4035, 0.8822, 0.9788], ["O", 0.5221, 0.2258, 0.8619], ["Y", 0.0353, 0.5929, 0.6891], ["O", 0.3054, 0.4665, 0.9468], ["O", 0.0919, 0.4861, 0.7468], ["Ti", 0.8215, 0.0736, 0.6188], ["O", 0.9264, 0.2727, 0.7889], ["O", 0.154, 0.8778, 0.6213], ["O", 0.3845, 0.4403, 0.8525], ["Ti", 0.1701, 0.1591, 0.9221], ["O", 0.4422, 0.2553, 0.9563], ["O", 0.2237, 0.0583, 0.5671], ["O", 0.9937, 0.8048, 0.9481], ["O", 0.9753, 0.9986, 0.5176], ["O", 0.3933, 0.911, 0.6538], ["O", 0.6532, 0.0192, 0.8313], ["Y", 0.5826, 0.4156, 0.8355], ["O", 0.3241, 0.5389, 0.7628], ["O", 0.1145, 0.2842, 0.9555], ["O", 0.1125, 0.1491, 0.479], ["O", 0.0766, 0.831, 0.8415], ["O", 0.7847, 0.8102, 0.5108], ["O", 0.2624, 0.0549, 0.9513], ["Ti", 0.8893, 0.1327, 0.7251], ["O", 0.4484, 0.1093, 0.7891], ["O", 0.5687, 0.6741, 0.9697], ["O", 0.159, 0.2325, 0.7998], ["O", 0.5708, 0.6016, 0.8738], ["Ti", 0.1987, 0.9372, 0.8593], ["O", 0.1434, 0.523, 0.8429], ["O", 0.6112, 0.2971, 0.7776], ["Y", 0.3258, 0.8964, 0.5648], ["O", 0.5083, 0.9825, 0.728], ["O", 0.8703, 0.435, 0.4909], ["O", 0.7203, 0.4743, 0.5706], ["Ti", 0.4952, 0.0357, 0.6724], ["O", 0.617, 0.634, 0.493], ["Ti", 0.0241, 0.1971, 0.8243], ["Ti", 0.8429, 0.3914, 0.9002], ["Ti", 0.87, 0.8994, 0.5448], ["Ti", 0.5234, 0.7959, 0.638], ["O", 0.6461, 0.4356, 0.6753], ["Ti", 0.3798, 0.6534, 0.7167], ["Y", 0.6913, 0.9139, 0.8931], ["O", 0.0474, 0.1906, 0.7018], ["O", 0.2672, 0.2844, 0.7276], ["Y", 0.9565, 0.4657, 0.8072], ["O", 0.4205, 0.495, 0.6079], ["O", 0.6177, 0.9439, 0.6496], ["O", 0.1062, 0.0716, 0.8727], ["O", 0.8067, 0.5278, 0.7475], ["O", 0.7823, 0.9638, 0.9591], ["O", 0.2628, 0.8454, 0.9034], ["O", 0.1995, 0.2654, 0.6009], ["Ti", 0.7828, 0.4218, 0.7003], ["O", 0.8848, 0.8938, 0.6089], ["O", 0.1098, 0.6406, 0.6142], ["Y", 0.1182, 0.4438, 0.9114], ["O", 0.0239, 0.0674, 0.7714], ["O", 0.0807, 0.8143, 0.7391], ["O", 0.2583, 0.274, 0.895], ["O", 0.4681, 0.8796, 0.8098], ["O", 0.9627, 0.3416, 0.5705], ["O", 0.5554, 0.3876, 0.9103], ["O", 0.7383, 0.2536, 0.5213], ["O", 0.2545, 0.0356, 0.7258], ["Y", 0.9337, 0.7234, 0.8778], ["Ti", 0.652, 0.6201, 0.9247], ["O", 0.9498, 0.7476, 0.667], ["O", 0.7456, 0.4957, 0.9418], ["Y", 0.0789, 0.1743, 0.5498], ["O", 0.9486, 0.5298, 0.8973], ["O", 0.589, 0.1014, 0.4858], ["O", 0.3901, 0.9047, 0.4917], ["O", 0.2249, 0.9485, 0.8003], ["O", 0.4593, 0.4832, 0.5191], ["Y", 0.4911, 0.3436, 0.6546], ["Ti", 0.8241, 0.3814, 0.5427], ["Ti", 0.598, 0.216, 0.9202], ["O", 0.2534, 0.6719, 0.6772], ["Ti", 0.399, 0.9202, 0.9161], ["O", 0.7584, 0.7316, 0.9105], ["O", 0.9612, 0.1399, 0.6093], ["O", 0.8735, 0.6456, 0.8147], ["Ti", 0.5215, 0.7244, 0.8363], ["O", 0.6639, 0.7262, 0.6229], ["O", 0.2333, 0.5147, 0.57], ["O", 0.2375, 0.7468, 0.5244]]}, "structure_after_r2scan": {"lattice_angstrom": [[11.347, 0.0, 0.0], [0.0, 11.347, 0.0], [0.0, 0.0, 30.66]], "sites_fractional": [["Al", 0.0193, 0.0258, 0.4613], ["Ga", 0.2333, 0.2427, 0.4594], ["Al", 0.9937, 0.5002, 0.4584], ["Ga", 0.2915, 0.7923, 0.4659], ["Al", 0.4965, 0.0014, 0.4624], ["Ga", 0.7051, 0.2135, 0.4639], ["Al", 0.5181, 0.5236, 0.4675], ["Ga", 0.7266, 0.7342, 0.4595], ["As", 0.1252, 0.3803, 0.4141], ["As", 0.3732, 0.1279, 0.4164], ["As", 0.1305, 0.8773, 0.4201], ["As", 0.377, 0.6313, 0.4207], ["As", 0.6174, 0.3745, 0.4202], ["As", 0.8647, 0.1238, 0.4186], ["As", 0.6211, 0.8771, 0.4157], ["As", 0.872, 0.6311, 0.4151], ["Al", 0.9959, 0.2494, 0.3713], ["Ga", 0.2496, 0.0013, 0.3704], ["Al", 0.0033, 0.7538, 0.3712], ["Ga", 0.2532, 0.5052, 0.3709], ["Al", 0.4986, 0.2524, 0.3707], ["Ga", 0.7501, 0.9983, 0.3699], ["Al", 0.4989, 0.7488, 0.3704], ["Ga", 0.7478, 0.4966, 0.3714], ["As", 0.1246, 0.125, 0.3238], ["As", 0.3754, 0.375, 0.3238], ["As", 0.1246, 0.625, 0.3238], ["As", 0.3754, 0.875, 0.3238], ["As", 0.6246, 0.125, 0.3238], ["As", 0.8754, 0.375, 0.3238], ["As", 0.6246, 0.625, 0.3238], ["As", 0.8754, 0.875, 0.3238], ["Al", 0.0, 0.0, 0.2776], ["Ga", 0.25, 0.25, 0.2776], ["Al", 0.0, 0.5, 0.2776], ["Ga", 0.25, 0.75, 0.2776], ["Al", 0.5, 0.0, 0.2776], ["Ga", 0.75, 0.25, 0.2776], ["Al", 0.5, 0.5, 0.2776], ["Ga", 0.75, 0.75, 0.2776], ["As", 0.1246, 0.375, 0.2313], ["As", 0.3754, 0.125, 0.2313], ["As", 0.1246, 0.875, 0.2313], ["As", 0.3754, 0.625, 0.2313], ["As", 0.6246, 0.375, 0.2313], ["As", 0.8754, 0.125, 0.2313], ["As", 0.6246, 0.875, 0.2313], ["As", 0.8754, 0.625, 0.2313], ["Al", 0.0, 0.25, 0.185], ["Ga", 0.25, 0.0, 0.185], ["Al", 0.0, 0.75, 0.185], ["Ga", 0.25, 0.5, 0.185], ["Al", 0.5, 0.25, 0.185], ["Ga", 0.75, 0.0, 0.185], ["Al", 0.5, 0.75, 0.185], ["Ga", 0.75, 0.5, 0.185], ["As", 0.1246, 0.125, 0.1388], ["As", 0.3754, 0.375, 0.1388], ["As", 0.1246, 0.625, 0.1388], ["As", 0.3754, 0.875, 0.1388], ["As", 0.6246, 0.125, 0.1388], ["As", 0.8754, 0.375, 0.1388], ["As", 0.6246, 0.625, 0.1388], ["As", 0.8754, 0.875, 0.1388], ["Al", 0.0051, 0.9952, 0.09], ["Ga", 0.2479, 0.2515, 0.0934], ["Al", 0.0063, 0.4955, 0.0906], ["Ga", 0.2504, 0.7481, 0.0926], ["Al", 0.5044, 0.9948, 0.0948], ["Ga", 0.7527, 0.25, 0.093], ["Al", 0.5055, 0.4977, 0.091], ["Ga", 0.757, 0.7431, 0.0904], ["As", 0.1239, 0.3622, 0.0446], ["As", 0.3769, 0.1178, 0.0508], ["As", 0.1308, 0.8632, 0.0397], ["As", 0.3767, 0.6248, 0.0462], ["As", 0.6326, 0.3722, 0.0432], ["As", 0.8872, 0.1344, 0.0464], ["As", 0.6281, 0.8744, 0.0477], ["As", 0.8876, 0.6186, 0.0392], ["Al", 0.0025, 0.2303, 0.9848], ["Ga", 0.2898, 0.9731, 0.002], ["Al", 0.0408, 0.7084, 0.989], ["Ga", 0.2425, 0.505, 0.0025], ["Al", 0.516, 0.2187, 0.0055], ["Ga", 0.7333, 0.0309, 0.009], ["Al", 0.4936, 0.7599, 0.002], ["Ga", 0.8044, 0.4473, 0.9982], ["O", 0.5478, 0.0318, 0.9096], ["Ti", 0.1303, 0.6469, 0.5418], ["Ti", 0.743, 0.893, 0.7912], ["Y", 0.6665, 0.6492, 0.5566], ["O", 0.3744, 0.6678, 0.8354], ["O", 0.7772, 0.4032, 0.8485], ["O", 0.8877, 0.9218, 0.8838], ["Ti", 0.3337, 0.1517, 0.5916], ["Ti", 0.3502, 0.3988, 0.5506], ["O", 0.121, 0.5852, 0.9716], ["O", 0.7125, 0.7548, 0.8277], ["O", 0.4949, 0.7372, 0.5797], ["O", 0.3535, 0.4666, 0.6921], ["O", 0.2656, 0.2897, 0.5171], ["Ti", 0.3876, 0.3529, 0.9128], ["Y", 0.7843, 0.8284, 0.6739], ["Ti", 0.7408, 0.6386, 0.7768], ["O", 0.7536, 0.2306, 0.9117], ["O", 0.6323, 0.1388, 0.9816], ["Ti", 0.6094, 0.1602, 0.7465], ["O", 0.5935, 0.5836, 0.792], ["O", 0.7343, 0.1758, 0.6187], ["Ti", 0.5231, 0.0544, 0.8417], ["O", 0.5098, 0.6707, 0.6842], ["O", 0.3407, 0.7659, 0.7404], ["O", 0.0181, 0.0894, 0.953], ["O", 0.8545, 0.019, 0.6825], ["O", 0.7334, 0.7761, 0.743], ["Ti", 0.0174, 0.7713, 0.6156], ["Ti", 0.3966, 0.9078, 0.7682], ["O", 0.3705, 0.9947, 0.8589], ["Y", 0.2337, 0.8603, 0.6858], ["O", 0.9985, 0.7609, 0.554], ["Ti", 0.2376, 0.535, 0.6279], ["O", 0.9161, 0.3527, 0.9663], ["Y", 0.0281, 0.2924, 0.6368], ["Ti", 0.2961, 0.5302, 0.8253], ["O", 0.7393, 0.0396, 0.7583], ["O", 0.5495, 0.1554, 0.6921], ["O", 0.5177, 0.8081, 0.8889], ["O", 0.8958, 0.871, 0.7963], ["O", 0.7688, 0.2339, 0.7181], ["O", 0.3627, 0.1344, 0.6499], ["O", 0.4725, 0.0357, 0.5859], ["Ti", 0.9456, 0.9464, 0.9366], ["O", 0.8844, 0.4096, 0.6653], ["O", 0.9904, 0.2937, 0.8731], ["Ti", 0.062, 0.8848, 0.7803], ["O", 0.0764, 0.5853, 0.4938], ["O", 0.1334, 0.4526, 0.6674], ["O", 0.4499, 0.269, 0.5792], ["Y", 0.6213, 0.1429, 0.5606], ["O", 0.7702, 0.0091, 0.5624], ["Ti", 0.2146, 0.4238, 0.7253], ["Ti", 0.1397, 0.153, 0.7403], ["O", 0.4094, 0.8713, 0.9755], ["O", 0.5553, 0.2027, 0.8549], ["Y", 0.9703, 0.5539, 0.6999], ["O", 0.3048, 0.4555, 0.9459], ["O", 0.0706, 0.4623, 0.7513], ["Ti", 0.8376, 0.0602, 0.6184], ["O", 0.911, 0.2433, 0.7925], ["O", 0.1369, 0.8634, 0.6258], ["O", 0.3914, 0.4234, 0.851], ["Ti", 0.1761, 0.1455, 0.9201], ["O", 0.4479, 0.2432, 0.9549], ["O", 0.2446, 0.0436, 0.5612], ["O", 0.0032, 0.7954, 0.9438], ["O", 0.9723, 0.9853, 0.5142], ["O", 0.3909, 0.8757, 0.639], ["O", 0.6723, 0.9842, 0.8376], ["Y", 0.585, 0.3992, 0.8329], ["O", 0.3021, 0.5254, 0.765], ["O", 0.1311, 0.2713, 0.9549], ["O", 0.1118, 0.1411, 0.4762], ["O", 0.0876, 0.8153, 0.8371], ["O", 0.7721, 0.7874, 0.5172], ["O", 0.2739, 0.0406, 0.946], ["Ti", 0.876, 0.1182, 0.7303], ["O", 0.4933, 0.0709, 0.7822], ["O", 0.5729, 0.6679, 0.9682], ["O", 0.1436, 0.2242, 0.7994], ["O", 0.5808, 0.5811, 0.8747], ["Ti", 0.2088, 0.9202, 0.8551], ["O", 0.152, 0.5017, 0.8476], ["O", 0.5906, 0.3017, 0.768], ["Y", 0.3567, 0.8831, 0.5638], ["O", 0.442, 0.954, 0.7139], ["O", 0.8974, 0.4081, 0.4843], ["O", 0.7731, 0.4989, 0.562], ["Ti", 0.4793, 0.0142, 0.6609], ["O", 0.6223, 0.6264, 0.4852], ["Ti", 0.017, 0.1736, 0.8262], ["Ti", 0.8391, 0.3705, 0.9006], ["Ti", 0.8745, 0.888, 0.5452], ["Ti", 0.5379, 0.7697, 0.6356], ["O", 0.6201, 0.4044, 0.6677], ["Ti", 0.3796, 0.6271, 0.7111], ["Y", 0.6964, 0.8981, 0.9014], ["O", 0.013, 0.1953, 0.7046], ["O", 0.2473, 0.2726, 0.7227], ["Y", 0.9697, 0.4385, 0.8163], ["O", 0.3736, 0.4554, 0.6117], ["O", 0.6148, 0.9184, 0.6515], ["O", 0.1153, 0.0528, 0.87], ["O", 0.7882, 0.522, 0.7324], ["O", 0.7994, 0.953, 0.9608], ["O", 0.27, 0.8336, 0.8995], ["O", 0.2017, 0.2508, 0.6019], ["Ti", 0.7492, 0.3893, 0.6969], ["O", 0.8832, 0.8806, 0.6095], ["O", 0.1029, 0.6264, 0.6068], ["Y", 0.1064, 0.4419, 0.9173], ["O", 0.0131, 0.0509, 0.7721], ["O", 0.0827, 0.7984, 0.735], ["O", 0.2714, 0.2527, 0.8922], ["O", 0.5118, 0.8389, 0.7979], ["O", 0.9757, 0.3226, 0.5677], ["O", 0.556, 0.3635, 0.906], ["O", 0.7379, 0.2608, 0.5213], ["O", 0.2062, 0.0287, 0.7189], ["Y", 0.9192, 0.7195, 0.8653], ["Ti", 0.6597, 0.6066, 0.9255], ["O", 0.9387, 0.7152, 0.6661], ["O", 0.747, 0.476, 0.9411], ["Y", 0.0913, 0.1609, 0.5475], ["O", 0.9458, 0.5203, 0.8888], ["O", 0.5926, 0.1018, 0.4877], ["O", 0.4033, 0.9018, 0.4904], ["O", 0.2387, 0.927, 0.7943], ["O", 0.4539, 0.4671, 0.5152], ["Y", 0.452, 0.322, 0.659], ["Ti", 0.8461, 0.3767, 0.5378], ["Ti", 0.5985, 0.2027, 0.9191], ["O", 0.2722, 0.6627, 0.6661], ["Ti", 0.4071, 0.9095, 0.9129], ["O", 0.7669, 0.7165, 0.9123], ["O", 0.9806, 0.1177, 0.608], ["O", 0.8852, 0.6116, 0.8039], ["Ti", 0.5307, 0.7018, 0.8369], ["O", 0.6881, 0.7147, 0.6259], ["O", 0.2301, 0.5171, 0.5614], ["O", 0.2426, 0.753, 0.5239]]}, "definitions": "The barrier for holes is the channel's valence edge less the insulator's, and that for electrons is the insulator's conduction edge less the channel's. By our own rule, the glass's valence edge passes over one filled level for every 20 anions, which in oxides usually puts it 0.2 to 0.7 eV under the highest, and with nitrogen can put it further. Its conduction edge passes over up to as many empty levels that are spread over fewer than ten atoms.", "run_times": ["r²SCAN and HSE06 on the channel's crystal in our DFT code (8 atoms): 41 s on 16 vCPUs (AMD EPYC).", "melt, quench and vibrations of the glass with PET-MAD, 6 runs (97 atoms): 1,514 to 4,468 s each on 4 vCPUs (AMD EPYC).", "r²SCAN relaxation of the glass in our DFT code, 6 runs (97 atoms): 209 to 408 s each on 16 vCPUs (AMD EPYC).", "levels of the glass in our DFT code, once with HSE06 and twice with dielectric-dependent PBE0, 6 runs (97 atoms): 216 to 552 s each on 16 vCPUs (AMD EPYC, Intel Xeon).", "melt and quench of the insulator on the channel with PET-MAD, 10 runs (231 atoms): 624 to 1,528 s each on 16 vCPUs (AMD EPYC, Intel Xeon).", "r²SCAN relaxation of the stack in our DFT code, 10 runs (231 atoms): 316 to 683 s each on 16 vCPUs (Intel Xeon)."]}